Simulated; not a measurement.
{"material": "amorphous Lu₀.₆Zr₀.₄O₁.₀₃N₀.₄₄ on GaN", "family": "amorphous insulators on GaN and silicon carbide", "design": {"channel": "GaN", "host": "Lu", "guest": "Zr", "share": 0.4, "nitrogen": 0.3}, "what": "one cell of amorphous Lu₀.₆Zr₀.₄O₁.₀₃N₀.₄₄", "formula": "Lu24Zr16N18O41", "method": "Quenched from the melt with the learned potential PET-MAD, which also gave the vibrations, and relaxed with its cell in r²SCAN (our DFT code). The gap with vibrations is from one snapshot, so its difference from the gap at rest is noisy. A gap is at Γ. It passes over one filled level for every 20 anions, and up to as many empty ones that are spread over fewer than ten atoms. The optical permittivity is from r²SCAN in VASP.", "check_against_measurements": {"summary": "Barriers for holes were compared with 18 photoemission values from three groups, mostly of simple oxides on GaN. A change of insulator within one group's values was 0.63 eV off, against 1.03 eV for predicting no change, but among the metal oxides alone it was hardly better than predicting no change. Barriers for electrons failed the same check (1.6 eV off, no better than no change), and oxynitrides, the interface's own dipole and the other properties are unchecked.", "properties": {"barrier for holes": {"bar": "missed, with an error in a change of 0.63 eV, where 0.5 was allowed and predicting no change gives 1.03", "least_change_taken_as_resolved": "0.65 eV"}}, "failed": {"barrier for electrons": "an error in a change of 1.63 eV, against a bar of 0.50 and 1.60 for predicting no change"}}, "known_limit": "Against 12 measured cases on GaN and SiC, ten of this method's conduction edges were within about 0.8 eV, as often high as low. MgO's was about 3 eV too low, and that of an oxide of Al and Ti 1.5 eV too high. So a change in the barrier for electrons between insulators was no better than predicting none.", "caveats": ["By our own rule, a cell is partly crystallised if its cations' strongest Bragg peak is over half a perfect crystal's. Glassy ones have 0.15 to 0.4 of it, and some lie between.", "The hybrid's gaps of these glasses can miss those of real films by about 2 eV either way. Silica's is 9.9 eV against a measured 8.9 (Afanas'ev and Stesmans, 2000), and MgO's barriers on GaN are 2.3 eV for holes and 0.1 for electrons, against a measured 1.2 and 2.8 (Supardan and colleagues, 2019)."], "quench_ps": 13.8, "partly_crystallised": false, "density_g_cm3": 7.766, "optical_permittivity_zz": 4.855, "gap_ev": {"r2scan": 2.792, "hse06": 3.566, "dielectric_dependent_pbe0": 3.968, "dielectric_dependent_pbe0_with_vibrations": 3.814}, "cations": {"Lu": {"anions_around": 6.25, "median_bond_angstrom": 2.253}, "Zr": {"anions_around": 5.562, "median_bond_angstrom": 2.126}}, "largest_force_left_ev_angstrom": 0.033, "structure_from_learned_potential": {"lattice_angstrom": [[11.16, 0.0, 0.0], [0.0, 11.16, 0.0], [0.0, 0.0, 11.16]], "sites_fractional": [["O", 0.3749, 0.434, 0.5063], ["Lu", 0.8067, 0.139, 0.4907], ["Lu", 0.1368, 0.943, 0.0925], ["Lu", 0.6866, 0.4382, 0.5257], ["O", 0.7417, 0.9323, 0.0837], ["N", 0.2511, 0.3183, 0.701], ["O", 0.546, 0.3001, 0.5663], ["Lu", 0.9577, 0.5846, 0.5258], ["Lu", 0.533, 0.6876, 0.463], ["Zr", 0.5941, 0.0061, 0.9855], ["O", 0.4731, 0.8845, 0.3673], ["N", 0.157, 0.8812, 0.689], ["Lu", 0.6226, 0.4366, 0.9608], ["Zr", 0.37, 0.2512, 0.5479], ["O", 0.3435, 0.6713, 0.4037], ["O", 0.5753, 0.1002, 0.1571], ["O", 0.8431, 0.4813, 0.4066], ["O", 0.5335, 0.8898, 0.8525], ["Lu", 0.3329, 0.473, 0.0666], ["N", 0.8927, 0.9237, 0.6031], ["Zr", 0.4591, 0.7405, 0.9545], ["Lu", 0.366, 0.7776, 0.2347], ["O", 0.0316, 0.5649, 0.8663], ["O", 0.0008, 0.1232, 0.4683], ["N", 0.7574, 0.0006, 0.3564], ["Zr", 0.0554, 0.9595, 0.5434], ["O", 0.0351, 0.4233, 0.1325], ["Zr", 0.7569, 0.585, 0.2785], ["O", 0.2236, 0.1091, 0.5239], ["Lu", 0.8585, 0.4107, 0.7559], ["N", 0.5418, 0.5977, 0.8677], ["O", 0.0413, 0.8412, 0.9349], ["Zr", 0.1963, 0.1555, 0.3421], ["O", 0.4103, 0.6479, 0.1016], ["O", 0.7879, 0.1867, 0.0796], ["N", 0.8012, 0.5613, 0.6442], ["N", 0.9735, 0.8974, 0.1823], ["Lu", 0.0897, 0.2535, 0.0559], ["O", 0.7794, 0.5349, 0.8904], ["O", 0.0422, 0.199, 0.2365], ["N", 0.1806, 0.6004, 0.6262], ["Zr", 0.6965, 0.6483, 0.7625], ["Lu", 0.2472, 0.7665, 0.5464], ["O", 0.8878, 0.707, 0.3885], ["Zr", 0.335, 0.2301, 0.852], ["N", 0.2517, 0.0613, 0.1961], ["Lu", 0.148, 0.7254, 0.8285], ["O", 0.013, 0.4139, 0.6384], ["O", 0.5625, 0.5787, 0.6194], ["Lu", 0.7868, 0.8436, 0.4574], ["O", 0.6648, 0.7447, 0.3199], ["N", 0.8986, 0.6664, 0.1299], ["Zr", 0.8629, 0.1771, 0.9135], ["N", 0.6, 0.5143, 0.3614], ["O", 0.4056, 0.8443, 0.6116], ["N", 0.0696, 0.5651, 0.3553], ["O", 0.7168, 0.0671, 0.8565], ["N", 0.5011, 0.3667, 0.1366], ["N", 0.3779, 0.2296, 0.3564], ["Lu", 0.4008, 0.1772, 0.1357], ["N", 0.7983, 0.2542, 0.3283], ["N", 0.9993, 0.0823, 0.9956], ["O", 0.1894, 0.7754, 0.1782], ["O", 0.6668, 0.0643, 0.6088], ["O", 0.6447, 0.8179, 0.5858], ["Lu", 0.4285, 0.4998, 0.728], ["Lu", 0.5159, 0.9747, 0.532], ["Lu", 0.9779, 0.3716, 0.3109], ["Zr", 0.881, 0.8236, 0.0348], ["N", 0.2721, 0.2951, 0.0061], ["Lu", 0.6179, 0.214, 0.7229], ["Zr", 0.9133, 0.5089, 0.0284], ["O", 0.284, 0.5496, 0.8644], ["Lu", 0.6204, 0.9264, 0.2454], ["O", 0.1417, 0.3319, 0.4277], ["Lu", 0.7408, 0.928, 0.7243], ["O", 0.4611, 0.1208, 0.9438], ["Lu", 0.0631, 0.005, 0.8223], ["Zr", 0.4542, 0.4023, 0.3187], ["O", 0.3029, 0.8095, 0.8993], ["Lu", 0.0836, 0.2398, 0.6031], ["N", 0.7614, 0.452, 0.1312], ["O", 0.7772, 0.2916, 0.6226], ["O", 0.7243, 0.3062, 0.8605], ["O", 0.4871, 0.3451, 0.8224], ["O", 0.9709, 0.1491, 0.7407], ["O", 0.3007, 0.4748, 0.2584], ["Zr", 0.0316, 0.7327, 0.2679], ["O", 0.4987, 0.8676, 0.0912], ["O", 0.7828, 0.7891, 0.8528], ["O", 0.9606, 0.3357, 0.9206], ["Lu", 0.3518, 0.9472, 0.767], ["Zr", 0.2216, 0.508, 0.4249], ["Lu", 0.882, 0.0725, 0.2107], ["O", 0.1091, 0.8345, 0.4267], ["Zr", 0.1489, 0.472, 0.7543], ["O", 0.2329, 0.0753, 0.8507], ["O", 0.4329, 0.1094, 0.6709], ["Zr", 0.6911, 0.2858, 0.1925]]}, "structure_after_r2scan": {"lattice_angstrom": [[11.309, -0.374, 0.017], [-0.374, 11.471, -0.0], [0.017, -0.0, 10.835]], "sites_fractional": [["O", 0.3657, 0.4423, 0.5082], ["Lu", 0.8108, 0.1337, 0.499], ["Lu", 0.1339, 0.9567, 0.0886], ["Lu", 0.6916, 0.4391, 0.5302], ["O", 0.7359, 0.9241, 0.0736], ["N", 0.2525, 0.3162, 0.7055], ["O", 0.5316, 0.3298, 0.6062], ["Lu", 0.969, 0.5887, 0.5319], ["Lu", 0.5366, 0.6817, 0.4592], ["Zr", 0.5849, 0.0008, 0.9823], ["O", 0.4725, 0.8755, 0.3561], ["N", 0.1551, 0.8965, 0.6845], ["Lu", 0.6362, 0.4278, 0.9713], ["Zr", 0.365, 0.2513, 0.5527], ["O", 0.3452, 0.67, 0.4009], ["O", 0.5634, 0.084, 0.1556], ["O", 0.8477, 0.4848, 0.4074], ["O", 0.5349, 0.883, 0.8407], ["Lu", 0.3686, 0.4603, 0.037], ["N", 0.8912, 0.9316, 0.607], ["Zr", 0.4546, 0.7288, 0.9384], ["Lu", 0.3602, 0.7722, 0.2222], ["O", 0.0518, 0.5674, 0.8826], ["O", 0.0038, 0.1227, 0.46], ["N", 0.7549, 0.9995, 0.3556], ["Zr", 0.0568, 0.9648, 0.541], ["O", 0.0411, 0.4278, 0.1354], ["Zr", 0.7649, 0.5852, 0.2815], ["O", 0.214, 0.1238, 0.5269], ["Lu", 0.8612, 0.4029, 0.7559], ["N", 0.5544, 0.5852, 0.8858], ["O", 0.0275, 0.8521, 0.9304], ["Zr", 0.1814, 0.1681, 0.342], ["O", 0.3904, 0.6443, 0.0882], ["O", 0.7858, 0.1785, 0.086], ["N", 0.8106, 0.5544, 0.65], ["N", 0.969, 0.8994, 0.185], ["Lu", 0.0876, 0.2636, 0.0536], ["O", 0.7929, 0.5277, 0.8959], ["O", 0.0334, 0.209, 0.2342], ["N", 0.1594, 0.6252, 0.6437], ["Zr", 0.7075, 0.6361, 0.7735], ["Lu", 0.2411, 0.7701, 0.5379], ["O", 0.8902, 0.7054, 0.3929], ["Zr", 0.329, 0.2229, 0.8581], ["N", 0.2386, 0.0748, 0.2022], ["Lu", 0.1303, 0.7421, 0.8188], ["O", 0.0192, 0.4154, 0.6425], ["O", 0.5763, 0.5849, 0.6254], ["Lu", 0.7932, 0.8449, 0.4518], ["O", 0.6708, 0.741, 0.3135], ["N", 0.9015, 0.6663, 0.1308], ["Zr", 0.8595, 0.1762, 0.914], ["N", 0.6052, 0.5152, 0.3662], ["O", 0.3952, 0.8546, 0.6104], ["N", 0.0826, 0.5832, 0.3597], ["O", 0.7141, 0.0641, 0.856], ["N", 0.5171, 0.354, 0.1407], ["N", 0.3773, 0.2361, 0.3584], ["Lu", 0.4015, 0.1733, 0.146], ["N", 0.797, 0.2546, 0.3421], ["N", 0.9899, 0.0884, 0.9974], ["O", 0.187, 0.7954, 0.1716], ["O", 0.6595, 0.0653, 0.6115], ["O", 0.6388, 0.8246, 0.5688], ["Lu", 0.4448, 0.4745, 0.7201], ["Lu", 0.5161, 0.9688, 0.5216], ["Lu", 0.969, 0.3741, 0.311], ["Zr", 0.8749, 0.823, 0.0386], ["N", 0.2749, 0.2874, 0.0159], ["Lu", 0.6112, 0.2072, 0.7292], ["Zr", 0.9256, 0.5111, 0.0332], ["O", 0.3102, 0.531, 0.8522], ["Lu", 0.6239, 0.9143, 0.2397], ["O", 0.1344, 0.3418, 0.4201], ["Lu", 0.7272, 0.9227, 0.7238], ["O", 0.4559, 0.1037, 0.9258], ["Lu", 0.0513, 0.0123, 0.8188], ["Zr", 0.4607, 0.4029, 0.3145], ["O", 0.3011, 0.7939, 0.8802], ["Lu", 0.0838, 0.249, 0.6052], ["N", 0.776, 0.4422, 0.1428], ["O", 0.7675, 0.2891, 0.6228], ["O", 0.7224, 0.2997, 0.8671], ["O", 0.4807, 0.3423, 0.8575], ["O", 0.9666, 0.1567, 0.7381], ["O", 0.3156, 0.4685, 0.2398], ["Zr", 0.034, 0.7389, 0.2678], ["O", 0.4926, 0.8552, 0.0809], ["O", 0.7811, 0.7858, 0.8477], ["O", 0.9597, 0.3368, 0.9218], ["Lu", 0.3481, 0.9521, 0.7716], ["Zr", 0.2309, 0.5072, 0.3972], ["Lu", 0.8859, 0.0712, 0.2092], ["O", 0.1067, 0.8431, 0.4239], ["Zr", 0.1565, 0.4857, 0.759], ["O", 0.2246, 0.0639, 0.8719], ["O", 0.4285, 0.1131, 0.6611], ["Zr", 0.6976, 0.2778, 0.1993]]}, "run_times": ["r²SCAN and HSE06 on the channel's crystal in our DFT code (4 atoms): 11 s on 16 vCPUs (Intel Xeon).", "melt, quench and vibrations of the glass with PET-MAD, 6 runs (99 atoms): 1,496 to 2,060 s each on 4 vCPUs (AMD EPYC).", "r²SCAN relaxation of the glass in our DFT code, 6 runs (99 atoms): 400 to 1,873 s each on 16 vCPUs (Intel Xeon).", "levels of the glass in our DFT code, once with HSE06 and twice with dielectric-dependent PBE0, 6 runs (99 atoms): 741 to 2,128 s each on 16 vCPUs (Intel Xeon).", "melt and quench of the insulator on the channel with PET-MAD, 10 runs (287 atoms): 1,077 to 1,983 s each on 16 vCPUs (AMD EPYC).", "r²SCAN relaxation of the stack in our DFT code, 10 runs (377 atoms): 534 to 1,652 s each on 16 vCPUs (Intel Xeon)."]}